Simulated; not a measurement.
{"formula": "Ba3MgSb2O9", "space_group": "P6_3/mmc", "property": "point defect", "of": {"defect": "Ba on Mg's site"}, "method": {"name": "r²SCAN supercell at one k-point, searched from several starting structures in PBEsol, corrected for its size, and set against HSE06's band edges", "program": "VASP 6.6.1, with our DFT code for the band edges and the permittivity, and pydefect 0.10.1 for the correction"}, "notes": ["Charges from +2 to −2 were calculated, in a supercell of 90 atoms whose images lie 10.1 Å apart. There, at one mean-value k-point, away from Γ, VASP relaxed 14 defect structures with PBEsol, and then, with r²SCAN, the best at each charge that the defect held. A relaxation stops, often at its first step in the second functional, once it is predicted to gain under 4 meV more in the first or 8 meV in the second, and that gain is counted. One that runs out of steps may have up to 50 meV left. The size correction (after Kumagai and Oba) uses a static permittivity of 16 to 20 by axis.", "An electron that might trap itself beside it wasn't sought. This Ba has no valence electron left to give once the defect's charge is 0, so at +2 the further holes are on the host's atoms. Only the nearest neighbours are listed, so longer bonds may be left out.", "The remaining notes are on the crystal's structure and ground state.", "The gap in r²SCAN is typically 20 to 30% too narrow, by our tests."], "caution": "Some of these results are doubtful; see the notes after them.", "structure": {"cell": {"a": 5.859, "c": 14.459}, "sites": [["Ba", "2b", 0, 0, 0.25], ["Ba", "4f", "1/3", "2/3", 0.0891], ["Mg", "2a", 0, 0, 0], ["Sb", "4f", "1/3", "2/3", 0.6512], ["O", "6h", 0.5185, 0.037, 0.25], ["O", "12k", 0.1692, 0.3384, 0.5837]], "relaxed_in": "r²SCAN", "starting_structure": "a measured one from the Crystallography Open Database"}, "values": {"stable_charges": null, "transition_levels": null}, "ground_state": {"method": "r²SCAN", "program": "our DFT code", "energy_above_hull_meV_per_atom": 0, "magnetic_order": "none"}, "notes_on_the_results": {"notes": ["The band edges are HSE06's, by our DFT code, 4.8 eV apart. Aligned by the mean electrostatic potential, HSE06's valence-band top lies 0.83 eV below r²SCAN's, and its conduction-band bottom 0.29 eV above r²SCAN's, whose gap is 3.70 eV with the supercell's settings. These values leave out spin–orbit coupling, which hardly changes the ground state's gap. Unless it is said below, a deep level stays put while those edges move, so its depth changes by that edge's shift.", "The defect's levels aren't settled, since not every starting structure settled in the search for a distortion that traps a hole there.", "What follows is what came out all the same, and none of it is settled. As the Fermi level rises through the gap, the defect's charge goes from +2 to 0. (+2/0) lies 0.06 eV above the valence-band top and 4.76 eV below the conduction-band bottom. It takes more than one electron at once (negative U), and there the charge +1 lies 2.16 eV higher.", "At a charge of 0, it has 6 O at 2.36 Å, where Mg had 6 O at 2.10 Å. At a charge of +2, it has 6 O at 2.34 to 2.63 Å, where Mg had 6 O at 2.10 Å, and lies 0.5 Å off the site, and one O atom has moved 2.0 Å off its site, and two O have formed a bond of 1.51 Å.", "Formation energy, not settled: 3.37 eV with the Fermi level in mid-gap (3.26 eV at the valence-band top and 3.37 eV at the conduction-band bottom), under the conditions of growth that favour the defect most, with chemical potentials, counted from the elements at 0 K, of −4.42 eV for Ba and −5.14 eV for Mg, in equilibrium with solid Ba₄Sb₂O₉ (structure by analogy). Under the conditions that favour it least, it costs 1.47 eV more.", "That near the valence-band top, and at so high a charge, (+2/0) may not lie in the gap at all, given the error of the correction for the cell's size. Not every starting structure settled in the search for a distortion that traps a hole at a charge of 0, so a lower state at a charge of +1 may have been missed. (+2/0) lies inside r²SCAN's own valence band, and is in the gap only if it really stays put while that edge moves to HSE06's.", "These further numbers aren't settled. At a charge of +1 the search for a trapped hole found one that is bound by 0.88 eV, but without the hole that structure relaxes in PBEsol to 0.13 eV below the counted one at 0. The distortion that traps the hole costs 1.56 eV, so that its light would peak at 2.38 eV."], "on_the_method": {"known_error": "This sort of defect wasn't checked systematically, but donors' levels deeper than 0.1 eV were 0.4 eV from measured ones on average, and anion vacancies' 0.6 eV; formation energies were 0.5 eV off for Schottky and Frenkel pairs, nearly all in halides, and a like calculation of neutral oxygen vacancies was 0.8 eV off."}}, "run_times": {"this_property": ["Our DFT code, HSE06 single point with band energies (30 atoms, 32 k-points, bands at 1 k-point): 1.9 min on 16 vCPUs (AMD EPYC).", "Our DFT code, r²SCAN single point with band energies (30 atoms, 50 k-points, bands at 4 k-points): 24 s on 4 vCPUs (AMD EPYC).", "Our DFT code, r²SCAN DFPT Γ-point phonons, permittivity and Born charges with their ground state (30 atoms, 32 k-points, further k-points of its own for the field's response): 2.5 min on 16 vCPUs (Intel Xeon).", "pydefect, finite-size charge corrections, 15 runs: 2 to 4 s each on 4 vCPUs, summing to 45 s.", "Its runs, timed or not, include those on the perfect crystal, and any on an element, but not those behind its hull of competing phases."]}}